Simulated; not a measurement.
{"formula": "V3Sn", "space_group": "Pm-3n", "property": "surface energy and work function", "of": {"face": "(1 1 1)", "termination": "half a plane of Sn, with 3 V at 0.73 Å beneath it as cut"}, "method": {"name": "r²SCAN on a slab", "program": "dft", "known_error": "In our r²SCAN tests on four faces of Fe and Ni, work functions were 0.25 to 1.0 eV too low, and Fe's mean surface energy matched measurement; other magnets' are untested."}, "notes": ["The slab was started in the crystal's magnetic order, and no other was tried at the face.", "The surface stress is rough: in our test on one face of a metal, it went from 0.8 to 1.9 N/m with the mesh and the thickness.", "The moments are sizes, for each element's outermost atoms, however deep those lie. Each is within a sphere whose radius is about 0.4 of its atom's shortest bond, so a change in that bond at the face changes the value by that alone.", "The cut leaves half of one plane on each side, and a face that ends in a whole plane can have very different values.", "The cut breaks 34.3 V–V (2.51 to 3.16 Å) and 27.4 V–Sn (2.79 to 2.83 Å) bonds per nm², for the two new faces together.", "The slab is bare and stoichiometric. A learned potential (PET-OMat) chose its cut and starting positions, from which r²SCAN relaxed it. A reconstruction may have been missed, and no other thickness was tried.", "The values leave out spin–orbit coupling.", "The remaining notes are on the crystal's structure and ground state.", "r²SCAN can give a metal moments that are too large, or that the real one lacks, and can choose the wrong order.", "r²SCAN's large moments on V made several metals' volumes over 5% too large in our tests."], "caution": "The crystal's structure or ground state is in some doubt; see the notes after the results.", "structure": {"cell": {"a": 5.027}, "sites": [["V", "6c", 0.25, 0, 0.5], ["Sn", "2a", 0, 0, 0]], "relaxed_in": "r²SCAN", "starting_structure": "a measured one from the Crystallography Open Database", "slab": {"atoms": 64, "thickness_A": 11.6, "surface_cell": {"a": 7.1, "b": 12.32, "gamma": 89.8}}}, "values": {"surface_energy_J_per_m2": 2.17, "work_function_eV": 4.08, "tensile_surface_stress_averaged_over_directions_N_per_m": 1.2, "outer_atoms_move_out_from_slab_middle_A": {"Sn": -0.04}, "moment_within_spheres_of_topmost_atoms_μB": {"V": 2.1}, "their_moment_within_spheres_in_the_crystal_μB": {"V": 1.51}}, "ground_state": {"method": "r²SCAN", "program": "dft", "energy_above_hull_meV_per_atom": 0, "magnetic_order": "antiferromagnetic"}, "notes_on_the_results": {"notes": ["Another cut of this face gives 2.17 J/m², as the mean of its two sides.", "Another cut of this face gives 2.12 J/m².", "The remaining notes are on the crystal's structure and ground state.", "In its magnetic order, a distortion strains the crystal by up to 0.3% and shifts atoms by up to 0.04 Å, which is averaged out in the structure that is given.", "Spin–orbit coupling takes the ground state's density of states at the Fermi level from 0.18 to 0.30 per eV per atom."]}, "run_times": {"this_property": ["The learned potential PET-OMat, first guess at the structure, which DFT may not use (8 atoms): 7 s on 4 vCPUs (Intel Xeon).", "The learned potential PET-OMat, screening and relaxations of candidate slabs, 3 runs (at most 96 atoms): from 67 s (1 face) to 1.9 min (8 faces) on 16 vCPUs, summing to 4.4 min.", "r²SCAN relaxation in a fixed cell, 8 runs (spin-polarised, cell with vacuum): from 12 min (24 atoms, 48 k-points, 8 steps) to 1.7 h (64 atoms, 18 k-points, 6 steps) on 16 vCPUs, summing to 6.4 h.", "r²SCAN single point, 13 runs (spin-polarised): from 2.0 min (8 atoms, 1,472 k-points) to 42 min (48 atoms, 44 k-points, cell with vacuum) on 16 vCPUs, summing to 2.4 h.", "r²SCAN single point, 2 runs (64 atoms, 40 k-points, spin-polarised, cell with vacuum): 12 to 25 min each on 32 vCPUs (AMD EPYC).", "Together these used 160 vCPU-hours.", "These runs were for 8 cuts of its faces together."]}}